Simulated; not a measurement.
{"formula": "HfTi2NiRh2Al3", "space_group": "Amm2", "property": "relaxed structure and formation energy", "method": {"name": "r²SCAN", "program": "dft", "known_error": "On alloys and other crystals with few anions or none in our tests, it missed measured formation enthalpies by 0.05 eV per atom and volumes by 1.5% on average. Its competing phases and elements may have used any of our builds. Put on one zero, their energies agreed within 0.13 meV per atom in nine of ten, but about one magnetic run in fifty ended in another state."}, "notes": ["A learned potential took the relaxation's first steps, and DFT finished it. No distortion of lower symmetry was looked for, except any that an order of spins or orbitals brings, so the crystal may be unstable against one.", "The values with spin–orbit coupling rest on a further run, with no atom moved. All the others leave it out.", "The hull is built from a list of measured and predicted phases of these elements, in the same method. Most of those were relaxed by a learned potential and then loosely by DFT, which in a few left the potential's cell as it was.", "In our tests the cohesive energies of 22 transition metals missed by 0.4 eV per atom on average, and a compound carries its elements' errors in proportion.", "The states at the Fermi level are averaged over about 0.1 eV.", "A label such as Al1 counts that element's sites, in the structure's order.", "The formation energy is relative to hcp Hf, ω-Ti (lower in r²SCAN than its usual form), ferromagnetic fcc Ni, fcc Rh and fcc Al.", "Our list of phases has no other structure of this formula, so none was compared."], "values": {"formation_energy_eV_per_atom": -0.775, "energy_above_hull_meV_per_atom": 47, "cohesive_energy_eV_per_atom": 5.45, "band_gap_eV": 0.0, "states_at_fermi_level_per_eV_per_atom": 0.21, "unenhanced_sommerfeld_coefficient_mJ_per_K2_per_mol_of_atoms": 0.51, "density_g_per_cm3": 7.51, "volume_Å3_per_atom": 15.22, "magnetic_order": "none", "formation_energy_with_spin_orbit_eV_per_atom": -0.776, "band_gap_with_spin_orbit_eV": 0.0, "states_at_fermi_level_with_spin_orbit_per_eV_per_atom": 0.22, "dimensions_of_bonding": 3, "is_polar": true, "nearest_neighbours_Å": {"Ni–Al": 2.39, "Rh–Al": 2.6, "Ti–Rh": 2.65, "Hf–Rh": 2.73}, "neighbours": {"Hf": "4 Rh at 2.73 Å, 1 Ni at 2.78 Å, 6 Al (2 at 2.94 and 4 at 2.97 Å) and 2 Hf at 3.11 Å", "Ti": "4 Rh (2 at 2.65 and 2 at 2.69 Å), 1 Ni at 2.83 Å, 6 Al (2 at 2.88, 2 at 2.91 and 2 at 2.92 Å) and 2 Ti at 3.11 Å", "Ni": "6 Al (2 at 2.39 and 4 at 2.43 Å), 1 Hf at 2.78 Å and 2 Ti at 2.83 Å", "Rh": "3 Al (1 at 2.60, 1 at 2.72 and 1 at 2.73 Å), 4 Ti (2 at 2.65 and 2 at 2.69 Å), 2 Hf at 2.73 Å and 2 Rh at 3.11 Å", "Al1": "2 Ni at 2.39 Å (81° apart), 2 Rh at 2.73 Å, 4 Ti at 2.92 Å, 2 Hf at 2.94 Å and 4 Al (2 at 3.11 and 2 at 3.15 Å)", "Al2": "2 Ni at 2.43 Å, 2 Rh at 2.60 and 2.72 Å, 4 Ti (2 at 2.88 and 2 at 2.91 Å), 2 Hf at 2.97 Å and 3 Al (2 at 3.11 and 1 at 3.15 Å)"}, "shortest_distances_of_other_pairs_Å": {"Ni–Ni": 3.11, "Hf–Ti": 3.78}, "lowest_mixture_of_other_formulas": [{"formula": "Ti13Rh8Al9", "space_group": "R3m", "share_of_atoms": 0.476, "formation_energy_eV_per_atom": -0.801, "structure_is_by_analogy": true}, {"formula": "HfNiAl", "space_group": "P-62m", "share_of_atoms": 0.333, "formation_energy_eV_per_atom": -0.674, "structure_is_from": "the Materials Project"}, {"formula": "RhAl", "space_group": "Pm-3m", "share_of_atoms": 0.127, "formation_energy_eV_per_atom": -1.167, "structure_is_from": "the Materials Project"}, {"formula": "Rh2TiAl", "space_group": "I4/mmm", "share_of_atoms": 0.064, "formation_energy_eV_per_atom": -1.077, "structure_is_from": "OQMD"}], "energy_above_that_mixture_meV_per_atom": 47}, "structure": {"cell": {"a": 3.106, "b": 12.426, "c": 7.098}, "sites": [["Hf", "2a", 0, 0, 0], ["Ti", "4d", 0, 0.1962, 0.4064], ["Ni", "2a", 0, 0, 0.6085], ["Rh", "4e", 0.5, 0.1696, 0.1076], ["Al", "2b", 0.5, 0, 0.3524], ["Al", "4e", 0.5, 0.133, 0.7305]], "relaxed_in": "r²SCAN", "before_relaxation": {"source": "a calculated one from the Open Quantum Materials Database", "space_group": "Amm2", "cell": {"a": 3.123, "b": 12.51, "c": 7.131}, "sites": [["Hf", "2a", 0, 0, 0], ["Ti", "4d", 0, 0.1954, 0.4075], ["Ni", "2a", 0, 0, 0.6109], ["Rh", "4e", 0.5, 0.1692, 0.1089], ["Al", "2b", 0.5, 0, 0.3526], ["Al", "4e", 0.5, 0.1345, 0.7322]]}}, "notes_on_the_results": {"notes": ["No lower state came from starting with parallel or opposed spins."]}, "run_times": {"relaxation_and_ground_state": ["The learned potential PET-OMat, first guess at the structure, which DFT may not use (9 atoms): 12 s on 4 vCPUs (AMD EPYC).", "r²SCAN single point, 7 runs (9 atoms): from 14 s (256 k-points, light settings) to 38 s (660 k-points) on 4 vCPUs (AMD EPYC), summing to 2.8 min.", "r²SCAN single point, 5 runs (spin-polarised, light settings): from 13 s (9 atoms, 275 k-points) to 25 s (18 atoms, 128 k-points) on 16 vCPUs (AMD EPYC), summing to 89 s.", "r²SCAN relaxation (9 atoms, 288 k-points, 5 steps): 11 s on 16 vCPUs (AMD EPYC).", "r²SCAN single point with band energies (9 atoms, 336 k-points, bands at 258 k-points): 17 s on 16 vCPUs (AMD EPYC).", "r²SCAN single point with density of states (9 atoms, 150 k-points, 1,200-point k-mesh for the density of states): 13 s on 16 vCPUs (AMD EPYC).", "r²SCAN+SOC single point with density of states (9 atoms, 150 k-points, 1,200-point k-mesh for the density of states): 30 s on 16 vCPUs (AMD EPYC).", "Together these used 55 vCPU-minutes."]}}